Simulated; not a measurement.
{"series": "the step X–H → bare X + H on a nearby anion, in a cell of charge +1 (X is the site's own atom), at the dangling bonds in a stack of SiO₂ on strained Si₀.₇₅Ge₀.₂₅(001)", "what_changes": "the site", "about": "These values are gathered from the members' own records, and the series may have further members that aren't given here. A pair of members is compared in the methods that have both. The methods disagree on it if two put it in opposite orders, each by more than any stated margin, and it's otherwise too close to tell if one is within that margin. Signs are counted likewise. A percentage is null where the mean size is within the margin. Agreement between methods doesn't show that they're right.", "quantities": [{"quantity": "the reverse barrier, in eV", "methods_and_checks": ["Plane-wave PAW DFT, with waves that fade out about a cutoff of 510 eV and end at 561, the one k-point (¼, ¼, ¼) and 0.01 eV of Gaussian smearing. A learned potential proposed each route, and r²SCAN and HSE06 each relaxed its ends and its elastic band, unless a member's note says otherwise. The other hybrids are single points on HSE06's path, and the other functionals on r²SCAN's. Each member has its own lowest route, so the partner atoms can differ, as well as what the series changes. A route has a start and an end. Each is this route's own local minimum, with the reactants or the products side by side, and their lowest form can lie well under it. Against 10 measured activation energies of H₂'s reaction with dangling bonds and of the H's loss, with zero-point terms, HSE06 was 0.35 eV off on average (16% of their size). That missed our marks, but beat predicting no change between like cases. The others' mean misses were: HISS 0.36 eV (17%), r²SCAN 0.39 eV (18%). At the Si and Ge of a channel, its barriers counted from H₂ in the gas were on average 0.33 eV too low (21%), and its energies to free an H atom 0.48 eV too high (18%). Some of the measured barriers count from H₂ dissolved in the oxide, which could move that first error by 0.1 eV (6%) either way. Those are all in Si, SiGe, SiC or SiO₂, and no other material's, passivant's or step's energy was checked. On SiO₂ on strained Si₀.₇₅Ge₀.₂₅(001): The disorder of so small a cell leaves a built-in field of about 0.5 V/nm in the film, in HSE06, which shifts its levels with depth. The alloy's order has two planes of pure Si and two of half Ge in turn, which a trend with depth will follow. The three planes beside interface 2 have no Ge."], "members": [{"member": "a dangling bond on Si, backed by three O, at H113, 3.6 Å into the amorphous SiO₂ from interface 2, strained Si₀.₇₅Ge₀.₂₅(001) under SiO₂", "note": "The hybrids' values are single points on r²SCAN's path. In HSE06, HISS and r²SCAN throughout the step a carrier stays in the stack's own bands, or on atoms further from the site, so the reacting atoms have another charge than the cell's, and the energies have no correction.", "HSE06": 1.23, "HISS": 1.33, "r²SCAN": 1.09}, {"member": "a dangling bond on Si, backed by three Si, at H110, 0.8 Å into the Si₀.₇₅Ge₀.₂₅ from interface 2, strained Si₀.₇₅Ge₀.₂₅(001) under SiO₂", "r²SCAN": 0.0}, {"member": "a dangling bond on Si, backed by two Si and one O, at H111, 0.7 Å into the Si₀.₇₅Ge₀.₂₅ from interface 2, strained Si₀.₇₅Ge₀.₂₅(001) under SiO₂", "note": "In r²SCAN the end lies under 0.03 eV below the top, and so is hardly a minimum.", "HSE06": 0.03, "HISS": 0.12, "r²SCAN": 0.0}], "agreement": {"margin": 0.05, "all methods": {"on_each_member's_sign": {"agree": 1, "disagree": 0, "too_close_to_tell": 1}, "on_each_pair's_order": {"agree": 1, "disagree": 0}}, "HSE06 against r²SCAN": {"on_each_member's_sign": {"agree": 1, "disagree": 0, "too_close_to_tell": 1}, "on_each_pair's_order": {"agree": 1, "disagree": 0}, "mean_difference": 0.085, "mean_absolute_difference_as_percent_of_the_mean_size": 15.6, "mean_absolute_difference_in_changes_between_members_as_percent_of_their_mean_size": 10.1}, "HISS against r²SCAN": {"on_each_member's_sign": {"agree": 1, "disagree": 0, "too_close_to_tell": 1}, "on_each_pair's_order": {"agree": 1, "disagree": 0}, "mean_difference": 0.18, "mean_absolute_difference_as_percent_of_the_mean_size": 33.0, "mean_absolute_difference_in_changes_between_members_as_percent_of_their_mean_size": 11.0}}}, {"quantity": "the top's height over the separated reactants, with the site neutral, any molecule in the gas and any carrier at the band edge of Si₀.₇₅Ge₀.₂₅, in eV", "methods_and_checks": ["Plane-wave PAW DFT, with waves that fade out about a cutoff of 510 eV and end at 561, the one k-point (¼, ¼, ¼) and 0.01 eV of Gaussian smearing. A learned potential proposed each route, and r²SCAN and HSE06 each relaxed its ends and its elastic band, unless a member's note says otherwise. The other hybrids are single points on HSE06's path, and the other functionals on r²SCAN's. Each member has its own lowest route, so the partner atoms can differ, as well as what the series changes. A route has a start and an end. Each is this route's own local minimum, with the reactants or the products side by side, and their lowest form can lie well under it. Against 10 measured activation energies of H₂'s reaction with dangling bonds and of the H's loss, with zero-point terms, HSE06 was 0.35 eV off on average (16% of their size). That missed our marks, but beat predicting no change between like cases. The others' mean misses were: HISS 0.36 eV (17%), r²SCAN 0.39 eV (18%). At the Si and Ge of a channel, its barriers counted from H₂ in the gas were on average 0.33 eV too low (21%), and its energies to free an H atom 0.48 eV too high (18%). Some of the measured barriers count from H₂ dissolved in the oxide, which could move that first error by 0.1 eV (6%) either way. Those are all in Si, SiGe, SiC or SiO₂, and no other material's, passivant's or step's energy was checked. On SiO₂ on strained Si₀.₇₅Ge₀.₂₅(001): The disorder of so small a cell leaves a built-in field of about 0.5 V/nm in the film, in HSE06, which shifts its levels with depth. The alloy's order has two planes of pure Si and two of half Ge in turn, which a trend with depth will follow. The three planes beside interface 2 have no Ge."], "members": [{"member": "a dangling bond on Si, backed by three Si, at H110, 0.8 Å into the Si₀.₇₅Ge₀.₂₅ from interface 2, strained Si₀.₇₅Ge₀.₂₅(001) under SiO₂", "r²SCAN": 2.42}, {"member": "a dangling bond on Si, backed by two Si and one O, at H111, 0.7 Å into the Si₀.₇₅Ge₀.₂₅ from interface 2, strained Si₀.₇₅Ge₀.₂₅(001) under SiO₂", "note": "In r²SCAN the end lies under 0.03 eV below the top, and so is hardly a minimum.", "HSE06": 1.95, "HISS": 1.99, "r²SCAN": 2.13}]}]}